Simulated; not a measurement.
{"formula": "Sr5Ta4O15", "space_group": "P-3c1", "property": "Seebeck coefficient against doping and temperature", "of": {"carriers": "electrons"}, "method": {"name": "Boltzmann equation at a constant relaxation time, on HSE06's bands with spin–orbit coupling, as our own script fitted them to its levels and r²SCAN's", "program": "The DFT code and BoltzTraP2 26.3.1", "known_error": "In our only tests with gaps over 1 eV in r²SCAN, on three oxides and TiCoSb, whose gaps reach 2.2 eV, it fell short of all 14 measured coefficients, typically by a third. Our checks add no k-points between the lines that a note describes, so a value can occasionally be off by several times what they show, above all where many bands cross near an edge, as in a supercell."}, "notes": ["Each mass is that of one parabolic band with as many electrons and the same conductivity or Seebeck coefficient.", "While one sign of carrier conducts, the coefficient depends on how the relaxation time changes with energy, and not on its length. The second set of values has scattering in proportion to the density of states, which in doped crystals missed measurements by more, nearly always falling short, and sometimes had the wrong sign.", "Doping only moves the Fermi level in the static crystal's bands, which is crude at 10²¹ per cm³. Phonon drag and polarons are left out, and whether the crystal can be so doped or so heated isn't calculated.", "The remaining notes are on the crystal's structure and ground state.", "In a wide-gap oxide of Ti, V, Nb, Ta, Mo or W, the gap in r²SCAN is typically 0 to 15% below the measured edge of absorption, by our tests."], "caution": "Some of these results are doubtful; see the notes after them.", "structure": {"cell": {"a": 5.661, "c": 23.057}, "sites": [["Sr", "2a", 0, 0, 0.25], ["Sr", "4d", "1/3", "2/3", 0.0281], ["Sr", "4d", "1/3", "2/3", 0.3601], ["Ta", "4c", 0, 0, 0.0921], ["Ta", "4d", "1/3", "2/3", 0.1978], ["O", "6f", 0.4594, 0, 0.25], ["O", "12g", 0.1012, 0.3317, 0.4439], ["O", "12g", 0.1209, 0.3304, 0.6546]], "relaxed_in": "r²SCAN", "starting_structure": "a calculated one from the Materials Project"}, "values": {"net_doping_per_cm3": [1e+18, 1e+19, 1e+20, 1e+21], "seebeck_coefficient_microvolt_per_K": {"300 K": [-534, -336, -148, -78], "600 K": [-641, -443, -254, -130], "900 K": [-720, -522, -330, -167]}, "seebeck_coefficient_with_scattering_by_density_of_states_microvolt_per_K": {"300 K": [-501, -304, -116, -3], "600 K": [-576, -378, -184, -50], "900 K": [-639, -441, -248, -105]}, "seebeck_coefficient_by_axis_microvolt_per_K": {"a": {"300 K": [-534, -337, -148, -77], "600 K": [-641, -443, -255, -130], "900 K": [-720, -522, -330, -167]}, "c": {"300 K": [null, null, null, null], "600 K": [null, null, null, null], "900 K": [null, null, null, null]}}, "conductivity_over_relaxation_time_1e18_per_ohm_m_s": {"300 K": [0.021, 0.2, 1.9, 13], "600 K": [0.016, 0.16, 1.5, 13], "900 K": [0.014, 0.14, 1.4, 12]}, "conductivity_over_relaxation_time_by_axis_1e18_per_ohm_m_s": {"a": {"300 K": [0.031, 0.31, 2.8, 19], "600 K": [0.024, 0.24, 2.3, 19], "900 K": [0.021, 0.21, 2.1, 18]}, "c": {"300 K": [null, null, null, null], "600 K": [null, null, null, null], "900 K": [null, null, null, null]}}, "fermi_level_above_the_conduction_band_bottom_eV": {"300 K": [-0.1, -0.04, 0.03, 0.2], "600 K": [-0.26, -0.14, -0.01, 0.17], "900 K": [-0.45, -0.27, -0.09, 0.14]}, "conductivity_mass_in_electron_masses": {"300 K": [1.4, 1.4, 1.5, 2.2], "600 K": [1.7, 1.7, 1.8, 2.2], "900 K": [2.0, 2.0, 2.1, 2.3]}, "seebeck_mass_in_electron_masses": {"300 K": [1.4, 1.4, 1.3, 2.7], "600 K": [1.6, 1.6, 1.6, 2.5], "900 K": [1.9, 1.9, 2.0, 2.4]}, "highest_power_factor_over_relaxation_time_1e10_W_per_m_K2_s": {"300 K": 7.6, "600 K": 21, "900 K": 34}, "doping_at_that_power_factor_per_cm3": {"300 K": 1e+21, "600 K": 1e+21, "900 K": 1e+21}, "seebeck_coefficient_at_that_power_factor_microvolt_per_K": {"300 K": -78, "600 K": -130, "900 K": -167}, "with_a_coefficient_of_at_least_100_microvolt_per_K": {"highest_power_factor_over_relaxation_time_1e10_W_per_m_K2_s": {"300 K": 4.1}, "doping_at_that_power_factor_per_cm3": {"300 K": 8e+19}, "seebeck_coefficient_at_that_power_factor_microvolt_per_K": {"300 K": -168}}, "gap_of_these_bands_eV": 4.85}, "ground_state": {"method": "r²SCAN", "program": "dft", "energy_above_hull_meV_per_atom": 0, "magnetic_order": "none"}, "notes_on_the_results": {"notes": ["The bands are r²SCAN's, corrected by a fit to HSE06's own levels at 23 k-points. Near the edges the fit misses a point that is left out of it by about 3 meV, on average.", "The bands have a gap of 4.85 eV, against a gap of 3.84 eV in r²SCAN with spin–orbit coupling.", "The sums count the calculated bands' states within 1.2 eV of the band edges, with BoltzTraP2's limit on the Fermi function's argument (fd._FD_XMAX) set to 60. For the second set, our script finds the mean squared velocity at each energy in bins of 0.005 meV, on up to eight randomly shifted k-meshes.", "BoltzTraP2 interpolated the bands from 116 k-points that symmetry leaves distinct, and misses further points near the edges by about 4 meV. The crystal's lattice planes lie up to 23.1 Å apart, so each k-point near a band edge was put on a line of 16 across the zone, at right angles to those planes. As a check, the sums were repeated with lines of half as many, and with a Fourier series that is smoother from one line to the next, each time with other random shifts. That changes the given tables of Seebeck coefficients and conductivities by 5% or less, with a coefficient's size taken as at least 86 μV/K and at most 500. Any that it changes by over 5%, or doesn't give, is null, as is an axis's coefficient wherever its conductivity is. So is any mass or power factor that rests on one, or itself changes by over 10%, or whose best doping isn't settled. The values along an axis are null wherever it conducts under 2% as well as the best, since the fit's errors of a few meV can exceed the bands' own dispersion along it.", "The values without an axis are for grains of all orientations side by side. It can conduct under 5% as well along c as it does at best, so the coefficient there is of little use.", "The highest power factor is sought among the dopings of 10¹⁷ to 10²¹ per cm³ that give the coefficient the carriers' own sign, and leave the Fermi level within 0.5 eV of the gap. At 300, 600 and 900 K it is still rising at one of those limits. At 300 K its coefficient is under 100 μV/K in size, so the carriers' own conduction of heat would leave a poor thermoelectric.", "The remaining notes are on the crystal's structure and ground state.", "Learned potentials relaxed some other structures of this formula and put them higher, and DFT didn't calculate them, so one may still be lower."]}, "run_times": {"this_property": ["r²SCAN+SOC single point with band energies, 3 runs (48 atoms, 16 k-points): from 29 s (bands at 3 k-points) to 2.6 min (bands at 37 k-points) on 16 vCPUs (Intel Xeon), summing to 4.5 min.", "Gaussian-process model of a hybrid's correction to the bands, 3 runs: 1 s each on 4 vCPUs (Intel Xeon), summing to 3 s.", "HSE06+SOC single point with band energies, 4 runs (48 atoms, 9 k-points, light settings): from 12 min to 23 min (both of those: bands at 6 k-points) on 8 vCPUs, summing to 69 min.", "r²SCAN+SOC single point with band energies, 3 runs (48 atoms, 16 k-points): from 3.2 min (bands at 34 k-points) to 3.6 min (bands at 33 k-points) on 16 vCPUs (Intel Xeon), summing to 11 min.", "BoltzTraP2, band interpolation and Boltzmann transport, 3 runs (48 atoms, 41 bands): from 22 s (60 irreducible k-points) to 52 s (116 irreducible k-points) on 4 vCPUs (AMD EPYC), summing to 1.9 min.", "Together these used 13 vCPU-hours."]}}